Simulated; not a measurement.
{"formula": "MgIn(BO3)2", "space_group": "R-3", "property": "Bader charges", "method": {"name": "r²SCAN, with Bader's analysis of the density", "program": "our DFT code", "known_error": "In our tests on over 100 crystals, our DFT code's and VASP's mean charges of an element differed by 0.01 e in the median, and by about 0.3 e at most, in perchlorates, where our DFT code's match a calculation with all the electrons."}, "notes": ["A Bader charge is not an oxidation state: in a salt it's usually smaller, and in an alloy it also counts how the atoms share the space.", "Our own script averages the atoms' charges, and gives any maximum of the density on a bond between two like atoms of a non-metal or metalloid to those atoms.", "Electrons between the atoms, as in an electride, count as an atom's unless the density has a maximum there.", "The remaining notes are on the crystal's structure and ground state.", "r²SCAN can give a metal moments that are too large, or that the real one lacks, and can choose the wrong order."], "caution": "The crystal's structure or ground state is in some doubt; see the notes after the results.", "values": {"mean_charges_e": {"Mg": 1.78, "In": 2.06, "B": 2.42, "O": -1.45}, "mean_basin_volumes_Å3": {"Mg": 4.7, "In": 11.3, "B": 1.5, "O": 13.6}}, "structure": {"cell": {"a": 4.757, "c": 15.379}, "sites": [["Mg", "3a", 0, 0, 0], ["In", "3b", 0, 0, 0.5], ["B", "6c", 0, 0, 0.2512], ["O", "18f", 0.0096, 0.2923, 0.749]], "relaxed_in": "r²SCAN", "starting_structure": "a calculated one from the Alexandria database"}, "ground_state": {"method": "r²SCAN", "program": "our DFT code", "energy_above_hull_meV_per_atom": 119, "magnetic_order": "ferromagnetic", "kind_of_order_is_decided_in_this_method": false}, "notes_on_the_results": {"notes": ["The remaining notes are on the crystal's structure and ground state.", "The magnetic order is undecided, since a rougher run with opposed spins, which are slight within the atomic spheres, ended near or below parallel spins and wasn't followed up.", "The crystal's carriers and moments are those of holes in its anions' p bands. A functional without exact exchange spreads such holes too far, and so can a hybrid on the same symmetric structure. A real crystal would probably trap them, on single anions or in bonds between two, and not be a magnetic metal."]}, "run_times": {"this_property": ["Our DFT code, r²SCAN single point with Bader charges (10 atoms, 1,024 k-points, spin-polarised): 21 s on 16 vCPUs (AMD EPYC)."]}}